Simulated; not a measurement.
{"formula": "LaYNi4Sn2", "space_group": "P-6m2", "property": "electric field gradients and quadrupole couplings", "method": {"name": "r²SCAN", "program": "our DFT code", "known_error": "In our tests on 74 crystals, 83 quadrupole couplings of various elements lay typically 10% from the measured ones, and within 25% four times in five, though small ones can be far off."}, "notes": ["The gradients are for atoms at rest. Vzz is the tensor's principal value of largest size. A coupling is the size of eQVzz/h, for the isotope's tabulated quadrupole moment Q (Stone, IAEA, INDC(NDS)-0833, 2021). A site's number counts its element's sites in the structure's order.", "Spin–orbit coupling is left out, which can move the gradients at and beside Sn. In our tests it moved some heavy elements' by next to nothing, and Bi's in Bi₂Se₃ by over half."], "caution": "Some of these results are doubtful; see the notes after them.", "values": {"sites": {"La": {"Vzz_1e21_V_per_m2": -9.14, "asymmetry": 0.0, "Vzz_axis": "along c (towards a neighbouring Ni)", "isotope": "139La", "quadrupole_coupling_size_MHz": 45.5, "highest_NQR_line_MHz": 9.76}, "Y": {"Vzz_1e21_V_per_m2": -4.68, "asymmetry": 0.0}, "Ni1": {"Vzz_1e21_V_per_m2": 1.33, "asymmetry": 0.0, "isotope": "61Ni", "quadrupole_coupling_size_MHz": 5.23, "highest_NQR_line_MHz": 2.61}, "Ni2": {"Vzz_1e21_V_per_m2": 3.08, "asymmetry": 0.0, "isotope": "61Ni", "quadrupole_coupling_size_MHz": 12.1, "highest_NQR_line_MHz": 6.03}, "Sn": {"Vzz_1e21_V_per_m2": 14.6, "asymmetry": 0.0}}}, "structure": {"cell": {"a": 4.349, "c": 9.207}, "sites": [["La", "1a", 0, 0, 0], ["Y", "1d", "1/3", "2/3", 0.5], ["Ni", "2g", 0, 0, 0.3237], ["Ni", "2h", "1/3", "2/3", 0.1996], ["Sn", "2i", "2/3", "1/3", 0.263]], "relaxed_in": "r²SCAN", "starting_structure": "a calculated one from the Open Quantum Materials Database"}, "ground_state": {"method": "r²SCAN", "program": "our DFT code", "energy_above_hull_meV_per_atom": 71, "magnetic_order": "none"}, "notes_on_the_results": {"notes": ["The gradient at Ni1 and Ni2 is less sure than the known error says. In our repeats of gradients over 0.3 × 10²¹ V/m² that passed our other checks, our DFT code's and VASP's sizes differed by over a quarter at 17 of 48 sites of Ni and 12 of 44 of Ir, against 4% of all others.", "At Y, Ni1, Ni2 and Sn, a coarser mesh of k-points may change the gradient by up to a quarter, or by 0.04 × 10²¹ V/m² where it is small."]}, "run_times": {"this_property": ["Our DFT code, r²SCAN single point with electric field gradients (8 atoms, 3,249 k-points): 31 s on 16 vCPUs (AMD EPYC).", "Our DFT code, r²SCAN single point with electric field gradients (8 atoms, 1,575 k-points): 68 s on 4 vCPUs (AMD EPYC).", "Together these used 13 vCPU-minutes."]}}